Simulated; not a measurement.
{"formula": "ScTe4", "space_group": "P4/mcc", "property": "band gap", "method": {"name": "HSE06, without phonons or spin–orbit coupling, but for the values that name the coupling", "program": "dft", "known_error": "In our tests HSE06 closed several narrow gaps, of up to 0.3 eV, and an optical one of 0.75 eV. A zero can also be false where the real crystal has a lower symmetry."}, "notes": ["The calculation keeps the crystal's symmetry, so it could miss a gap that needs orbitals or charges to order, or atoms to pair."], "structure": {"cell": {"a": 6.384, "c": 7.654}, "sites": [["Sc", "2a", 0, 0, 0.25], ["Te", "8m", 0.151, 0.3346, 0]], "relaxed_in": "r²SCAN+rVV10", "starting_structure": "a calculated one, made by putting other elements into a structure from the Materials Project or the Crystallography Open Database and relaxing it with the learned potential PET-OMat"}, "values": {"band_gap_eV": 0.0, "band_gap_with_spin_orbit_eV": 0.0}, "ground_state": {"method": "r²SCAN+rVV10", "program": "dft", "energy_above_hull_meV_per_atom": 67, "band_gap_eV": 0.0, "band_gap_with_spin_orbit_eV": 0.0, "magnetic_order": "none"}, "notes_on_the_results": {"notes": ["When HSE06 is made self-consistent with spin–orbit coupling, there is still no gap."]}, "run_times": {"this_property": ["HSE06 single point with band energies (10 atoms, 54 k-points, bands at 5 k-points): 1.7 min on 16 vCPUs (AMD EPYC).", "r²SCAN+SOC single point with band energies (10 atoms, 96 k-points, with a search for the band edges over many further k-points): 15 s on 16 vCPUs (AMD EPYC).", "HSE06+SOC single point with band energies (10 atoms, 54 k-points, bands at 1 k-point): 5.8 min on 32 vCPUs (AMD EPYC).", "r²SCAN single point, 2 runs (10 atoms): 6 s (36 k-points) and 12 s (288 k-points) on 4 vCPUs (AMD EPYC).", "r²SCAN single point with band energies (10 atoms, 150 k-points, bands at 101 k-points): 16 s on 16 vCPUs (AMD EPYC).", "Together these used 3.7 vCPU-hours."]}}